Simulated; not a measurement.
{"formula": "YCrMnSi2", "space_group": "I-4m2", "property": "plasma frequency and Fermi velocity", "method": {"name": "r²SCAN", "program": "The DFT code and BoltzTraP2 26.3.1", "known_error": "In our tests on 28 metals, its plasma frequencies missed the measured ones by 13% in the median and were mostly too high, most of all in the magnets Fe and FeSn, at 1.7 and 2.6 times the measured."}, "notes": ["BoltzTraP2 interpolated the bands from 556 irreducible k-points. The sums over the Fermi surface are at 300 K, without spin–orbit coupling. The plasma frequency is Drude's, unscreened. All electrons are taken to have one mean free path λ, which isn't calculated. Correlations that make electrons heavier are left out.", "These are the figures of the magnetic order that is given, and can change much with that order.", "The remaining notes are on the crystal's structure and ground state.", "r²SCAN can give a metal moments that are too large, or that the real one lacks, and can choose the wrong order."], "structure": {"cell": {"a": 4.01, "c": 10.495}, "sites": [["Y", "2a", 0, 0, 0], ["Cr", "2c", 0, 0.5, 0.25], ["Mn", "2d", 0, 0.5, 0.75], ["Si", "4e", 0, 0, 0.3865]], "relaxed_in": "r²SCAN", "starting_structure": "a calculated one from the Alexandria database"}, "values": {"plasma_frequency_eV": 2.28, "rms_fermi_velocity_1e5_m_per_s": 3.16, "resistivity_times_mean_free_path_1e-16_ohm_m2": 31.3, "lowest_plasma_frequency_eV": 2.2, "highest_plasma_frequency_eV": 2.43, "resistivity_times_mean_free_path_along_best_axis_1e-16_ohm_m2": 26.7, "resistivity_times_mean_free_path_along_worst_axis_1e-16_ohm_m2": 34.2, "spin_polarisation_of_current_percent": 30}, "ground_state": {"method": "r²SCAN", "program": "dft", "energy_above_hull_meV_per_atom": 0, "magnetic_order": "ferrimagnetic"}, "notes_on_the_results": {"notes": ["The plasma frequency is 2.20 eV in the ab plane and 2.43 along c, with a root mean square of 2.28.", "The resistivity times λ is 34.2 × 10⁻¹⁶ Ω m² in the ab plane and 26.7 along c, with a harmonic mean of 31.3.", "The mean plasma frequency is 1.84 eV for the majority spin and 1.35 eV for the minority spin, which add in squares. In these sums the two spins have 0.25 and 0.08 states per eV and atom, with root-mean-square velocities of 2.93 and 3.77 × 10⁵ m/s. With one relaxation time, the current's spin polarisation is 30%, in favour of the majority spin."]}, "run_times": {"this_property": ["r²SCAN single point with band energies (5 atoms, 1,125 k-points, bands at 89 k-points, spin-polarised): 36 s on 4 vCPUs (Intel Xeon).", "r²SCAN single point with band energies, 4 runs (5 atoms, 1,125 k-points, spin-polarised): from 7 s (bands at 264 k-points) to 24 s (bands at 320 k-points) on 16 vCPUs, summing to 57 s.", "BoltzTraP2, band interpolation and Boltzmann transport, 3 runs (5 atoms, 6 bands): from 5 s (89 irreducible k-points) to 7 s (556 irreducible k-points) on 4 vCPUs (AMD EPYC), summing to 17 s.", "Together these used 19 vCPU-minutes."]}}